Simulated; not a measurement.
{"formula": "AcFePuO6", "space_group": "P312", "property": "orbital make-up of the electronic states", "method": {"name": "r²SCAN+U (U = 2.5 eV on Fe and 1 eV on Pu), with Löwdin's projections of the states", "program": "dft", "known_error": "We haven't tested it with a U on an f shell, and without a U another choice of orbitals often changes a share by 10 to 60% of itself, and typically moves a centre by 0.1 eV, or by 0.3 for an early metal's d and 0.7 for a metal's p."}, "notes": ["The DFT code projects the states on free atoms' orbitals, made orthogonal by Löwdin's method, and our own script averages over energy, so counts and shares are approximate.", "A shell's centre is the mean energy of the middle 80% of its filled states, over all its element's atoms, and its marks are the means around their 10% and 90% points. Its count includes its share of the bonds, so a formally empty shell has one too.", "What a shell has below the lowest energy that is counted, as in the 2s bands of N, O and F, is left out, so its count can be short.", "Energies are from the valence-band top, and states are counted down to −12 eV. A shell may have gaps between its marks, so its centre is a mean and needn't be a level. Weight in a distant band can pull a mark far out, and the centre too.", "The U lowers the filled states of the shell that it acts on and raises the empty ones, so these figures depend on its size.", "In reality the 5f states of Pu are much changed by spin–orbit coupling and by correlation, which are left out, so their figures are only a rough guide.", "The shares of the highest filled and the lowest empty state are means over any states that are degenerate with them. Those within 0.3 eV can differ, since a flatter band nearby can outweigh that state.", "The rest of the states lies in shells that aren't named, such as most elements' outer s, or in no orbital, as between the atoms. Most metals' empty p shells aren't projected on, so their neighbours' counts and shares take in part of that weight.", "The d shells of Ac and Pu are wide enough to take in part of the neighbours' states, so their weight in the filled states can be too high.", "The f shell of Ac is empty in the free atom, so its count is mixed in from other states, and its weight in the filled states depends much on the projection.", "The remaining notes are on the crystal's structure and ground state.", "In our tests on oxides, the gap in r²SCAN with a U missed measured ones by 0.5 eV on average, and was about as often too wide as too narrow.", "With spin–orbit coupling a gap in r²SCAN+U is usually too narrow, so it needn't be nearer the real one than the gap without.", "r²SCAN+U can choose the wrong magnetic order, or give one to a crystal that really has none."], "caution": "The crystal's structure or ground state is in some doubt; see the notes after the results.", "values": {"filled_shells": {"Fe 3d": {"electrons_per_atom": 5.6, "centre_eV": -6.08, "lower_mark_eV": -6.9, "upper_mark_eV": -2.2}, "Ac 6d": {"electrons_per_atom": 0.9, "centre_eV": -3.23, "lower_mark_eV": -4.7, "upper_mark_eV": -1.4}, "Ac 5f": {"electrons_per_atom": 0.4, "centre_eV": -2.57, "lower_mark_eV": -4.4, "upper_mark_eV": -1.0}, "Pu 6d": {"electrons_per_atom": 1.6, "centre_eV": -3.94, "lower_mark_eV": -5.3, "upper_mark_eV": -2.5}, "Pu 5f": {"electrons_per_atom": 4.7, "centre_eV": -2.14, "lower_mark_eV": -3.6, "upper_mark_eV": -0.5}, "O 2p": {"electrons_per_atom": 4.7, "centre_eV": -2.79, "lower_mark_eV": -4.6, "upper_mark_eV": -1.1}}, "shares_within_0.3_eV_of_the_valence_band_top_percent": {"Pu 5f": 49, "O 2p": 42, "Fe 3d": 3, "Ac 6d": 1, "Ac 5f": 1, "the rest": 4}, "shares_within_0.3_eV_of_the_conduction_band_bottom_percent": {"Pu 5f": 77, "O 2p": 19, "Ac 6d": 1, "Fe 3d": 1, "the rest": 3}, "shares_of_the_highest_filled_state_percent": {"O 2p": 50, "Pu 5f": 40, "Fe 3d": 4, "Ac 5f": 1, "the rest": 4}, "shares_of_the_lowest_empty_state_percent": {"Pu 5f": 81, "O 2p": 15, "Ac 5f": 1, "the rest": 4}, "other_spins_edge_below_the_valence_band_top_eV": 0.73, "other_spins_edge_above_the_conduction_band_bottom_eV": 0.68, "top_and_bottom_have_opposite_spins": false}, "structure": {"cell": {"a": 5.39, "c": 5.408}, "sites": [["Fe", "1a", 0, 0, 0], ["Ac", "1d", "1/3", "2/3", 0.5], ["Pu", "1e", "2/3", "1/3", 0], ["O", "6l", 0.3294, 0.0341, 0.7907]], "relaxed_in": "r²SCAN+U (U = 2.5 eV on Fe and 1 eV on Pu)", "starting_structure": "a calculated one from the Alexandria database"}, "ground_state": {"method": "r²SCAN+U", "program": "dft", "energy_above_hull_meV_per_atom": 104, "magnetic_order": "ferromagnetic", "kind_of_order_is_decided_in_this_method": false}, "notes_on_the_results": {"notes": ["The remaining notes are on the crystal's structure and ground state.", "The ground state's moments on plutonium are the spins alone, without the orbital moments that spin–orbit coupling brings. The real moments on plutonium, and their order, may be quite different, or they may vanish.", "The magnetic order is undecided, since the lowest states are too close to rank with confidence.", "The gap depends on the order: in r²SCAN+U and on the same k-points, another state, with opposed spins and no net moment, has a gap that is 0.13 eV wider.", "The electrons with a U may settle in several states, and this is the lowest that a search found in this cell."]}, "run_times": {"this_property": ["r²SCAN+U single point with density of states (9 atoms, 180 k-points, 1,440-point k-mesh for the density of states, spin-polarised): 31 s on 16 vCPUs (AMD EPYC)."]}}